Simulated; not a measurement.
{"formula": "Sr4ZrTi3O12", "space_group": "P4/mmm", "property": "Bader charges", "method": {"name": "r²SCAN, with Bader's analysis of the density", "program": "our DFT code", "known_error": "In our tests on over 100 crystals, our DFT code's and VASP's mean charges of an element differed by 0.01 e in the median, and by about 0.3 e at most, in perchlorates, where our DFT code's match a calculation with all the electrons."}, "notes": ["Sites are numbered by element in the order of the structure's list, and are given only where an element's atoms differ by 0.05 e or more.", "A Bader charge is not an oxidation state: in a salt it's usually smaller, and in an alloy it also counts how the atoms share the space.", "Our own script averages the atoms' charges, and gives any maximum of the density on a bond between two like atoms of a non-metal or metalloid to those atoms.", "The remaining notes are on the crystal's structure and ground state.", "The gap in r²SCAN is typically 20 to 30% too narrow, by our tests."], "caution": "The crystal's structure or ground state is in some doubt; see the notes after the results.", "structure": {"cell": {"a": 3.984, "c": 15.821}, "sites": [["Sr", "2g", 0, 0, 0.1355], ["Sr", "2g", 0, 0, 0.3783], ["Zr", "1c", 0.5, 0.5, 0], ["Ti", "1d", 0.5, 0.5, 0.5], ["Ti", "2h", 0.5, 0.5, 0.2552], ["O", "2e", 0, 0.5, 0.5], ["O", "2f", 0, 0.5, 0], ["O", "2h", 0.5, 0.5, 0.134], ["O", "2h", 0.5, 0.5, 0.3779], ["O", "4i", 0, 0.5, 0.2555]], "relaxed_in": "r²SCAN", "starting_structure": "a calculated one from the Materials Project"}, "values": {"mean_charges_e": {"Sr": 1.64, "Zr": 2.65, "Ti": 2.34, "O": -1.35}, "charges_of_unlike_sites_e": {"O1": -1.34, "O2": -1.41, "O3": -1.37, "O4": -1.31, "O5": -1.34}, "mean_basin_volumes_Å3": {"Sr": 16.1, "Zr": 9.2, "Ti": 6.8, "O": 13.1}}, "ground_state": {"method": "r²SCAN", "program": "our DFT code", "energy_above_hull_meV_per_atom": 34, "magnetic_order": "none"}, "notes_on_the_results": {"notes": ["The remaining notes are on the crystal's structure and ground state.", "Another structure of this formula, one from the Materials Project in space group Pmmm, lies 8 meV per atom below the crystal."]}, "run_times": {"this_property": ["Our DFT code, r²SCAN single point with Bader charges (20 atoms, 196 k-points): 24 s on 4 vCPUs (AMD EPYC)."]}}